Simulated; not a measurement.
{"formula": "Cu2WS4", "space_group": "I-42m", "property": "lattice thermal conductivity", "of": {"temperature_K": 600}, "method": {"name": "the phonons' Boltzmann equation with three-phonon, four-phonon and isotope scattering, and wave-like tunnelling between branches, on forces from r²SCAN+rVV10", "program": "The DFT code, phono3py 4.13 and FourPhonon 1.3, with our own scripts for the force constants", "known_error": "In our test of r²SCAN+rVV10 near 300 K on 14 crystals of layers or chains, and none of molecules, it was typically a factor of 1.4 from the measured value, and mostly too high."}, "notes": ["The conductivity is a mean over directions, for the perfect lattice as it is at 0 K, whether or not that survives to this temperature.", "The force constants were fitted to the forces in 148 randomly displaced supercells, with Born charges found by perturbation theory with r²SCAN.", "Across weak bonds the value is the least sure: in three layered crystals, other random supercells moved it by 11 to 24%, and the ratio of the best direction to the worst by up to 37%.", "The strongest bonds set the cubic forces' share, which says little of a loosely held atom.", "The carriers' medians are weighted by the heat that each mode carries, and that of the free path needn't be the product of the other two. These medians follow whichever modes still carry the heat, so more scattering can raise them.", "The carriers' speed along a direction is only its part that way, and the figures that name no direction are of the mean.", "Branches are counted from the lowest at each wavevector.", "The phonons' mesh has 1,694 wavevectors, and a listed mode's share of the heat is that of all its equivalent wavevectors together. The modes nearest Γ also stand for the longer waves that the mesh misses, so their shares, and those of the lowest frequencies, depend on the mesh. The four-phonon rates are sampled at random, so the lifetime and share of a mode that is scattered mostly that way can be far off.", "Tunnelling between branches is in the conductivity, and is left out of the shares of the heat and of the medians.", "The grains' walls are taken to scatter every phonon. The values by axis within one grain have the bulk crystal's tunnelling.", "Wavevectors q are in the reciprocal axes of the conventional cell.", "The values leave out spin–orbit coupling.", "The remaining notes are on the crystal's structure and ground state.", "r²SCAN+rVV10 puts Cu's and Ag's filled d levels too high, so such a compound's gap is typically 0.6 to 1.1 eV too narrow, and can close."], "values": {"conductivity_W_per_m_K": 3.2, "conductivity_by_axis_W_per_m_K": {"a": 4.4, "b": 4.4, "c": 0.8}, "isotopically_pure_conductivity_W_per_m_K": 3.2, "conductivity_in_100_nm_grains_W_per_m_K": 2.4, "conductivity_by_axis_within_one_100_nm_grain_W_per_m_K": {"a": 3.4, "b": 3.4, "c": 0.51}, "frequency_below_which_heat_is_carried_in_100_nm_grains_cm-1": {"50%": 54, "90%": 110}, "percent_of_heat_by_the_lowest_three_branches_in_100_nm_grains": 72, "lattice_thermal_diffusivity_mm2_per_s": 1.7, "isochoric_heat_capacity_MJ_per_m3_K": 1.91, "heat_carriers": {"median_free_path_nm": 23, "median_speed_km_per_s": 2.2, "median_lifetime_ps": 9.4, "percent_of_heat_capacity_that_carries_half_the_heat": 1.8}, "heat_carriers_along_the_best_direction": {"median_speed_km_per_s": 2.0, "median_lifetime_ps": 8.2, "percent_of_heat_capacity_that_carries_half_the_heat": 1.2}, "heat_carriers_along_the_worst_direction": {"median_speed_km_per_s": 1.3, "median_lifetime_ps": 23, "percent_of_heat_capacity_that_carries_half_the_heat": 0.17}, "frequency_below_which_heat_is_carried_cm-1": {"50%": 45, "90%": 109}, "percent_of_heat_by_frequency_cm-1": {"0 to 20": 8, "20 to 40": 34, "40 to 60": 25, "60 to 80": 13, "80 to 100": 8, "100 to 120": 8, "over 120": 5}, "percent_of_heat_by_branch": {"1": 16, "2": 30, "3": 32, "4": 4, "5": 8, "6": 7, "7 to 21": 4}, "modes_that_carry_the_most_heat": [{"branch": 3, "at": "q = (1/11, 0, 0)", "equivalent_wavevectors": 4, "frequency_cm-1": 28, "speed_km_per_s": 4.8, "lifetime_ps": 40, "percent_of_heat": 4.0}, {"branch": 3, "at": "q = (1/11, 0, 1/7)", "equivalent_wavevectors": 8, "frequency_cm-1": 29, "speed_km_per_s": 4.6, "lifetime_ps": 24, "percent_of_heat": 3.5}, {"branch": 2, "at": "q = (1/11, 1/11, 1/7)", "equivalent_wavevectors": 8, "frequency_cm-1": 27, "speed_km_per_s": 3.0, "lifetime_ps": 36, "percent_of_heat": 2.0}, {"branch": 3, "at": "q = (1/11, 0, 2/7)", "equivalent_wavevectors": 8, "frequency_cm-1": 33, "speed_km_per_s": 3.9, "lifetime_ps": 19, "percent_of_heat": 1.6}, {"branch": 3, "at": "q = (1/11, 1/11, 1/7)", "equivalent_wavevectors": 8, "frequency_cm-1": 35, "speed_km_per_s": 3.9, "lifetime_ps": 16, "percent_of_heat": 1.6}, {"branch": 2, "at": "q = (1/11, 1/11, 0)", "equivalent_wavevectors": 4, "frequency_cm-1": 26, "speed_km_per_s": 3.1, "lifetime_ps": 45, "percent_of_heat": 1.6}, {"branch": 2, "at": "q = (2/11, 1/11, 1/7)", "equivalent_wavevectors": 16, "frequency_cm-1": 35, "speed_km_per_s": 3.2, "lifetime_ps": 13, "percent_of_heat": 1.4}, {"branch": 3, "at": "q = (0, 0, 1/7)", "equivalent_wavevectors": 2, "frequency_cm-1": 11, "speed_km_per_s": 2.4, "lifetime_ps": 150, "percent_of_heat": 1.4}], "heat_capacity_weighted_anharmonic_linewidth_percent_of_frequency": 4.0, "that_linewidth_without_four_phonon_scattering_percent": 2.3, "cubic_forces_at_classical_thermal_displacements_percent_of_harmonic": 23, "four_phonon_percent_of_heat_carrying_phonons_scattering": 19, "tunnelling_percent_of_conductivity": 5}, "structure": {"cell": {"a": 5.393, "c": 10.119}, "sites": [["Cu", "4c", 0, 0.5, 0], ["W", "2a", 0, 0, 0], ["S", "8i", 0.239, 0.239, 0.1274]], "relaxed_in": "r²SCAN+rVV10", "starting_structure": "a measured one from the Crystallography Open Database"}, "ground_state": {"method": "r²SCAN+rVV10", "program": "dft", "energy_above_hull_meV_per_atom": 39, "magnetic_order": "none"}, "notes_on_the_results": {"notes": ["The conductivity would be 29% higher without four-phonon scattering, and 5% lower in the relaxation-time approximation.", "Our own correction for the longest sound waves, which phono3py's mesh samples poorly, gives 8% of the conductivity.", "Tunnelling isn't calculated again for the mean values without four-phonon scattering, with one isotope of each element and in grains, but is held at 0.17 W/(m K).", "By the fitted force constants, the lowest optical mode at Γ is 97 cm⁻¹, moving the atoms mostly along c, with 84% of its kinetic energy on Cu and 16% on S; and the lowest mode of the waves that double the cell, at the zone-boundary point q = (0, 0, 1), is 34 cm⁻¹, moving the atoms mostly perpendicular to c, with 42% of its kinetic energy on W, 30% on Cu and 28% on S. Under 40 cm⁻¹ the fit can be off by tens of cm⁻¹, and can hide a weak instability.", "A separate calculation of its harmonic spectrum, by frozen waves, found no imaginary mode at its own wavevectors."]}, "run_times": {"this_property": ["Drawing of randomly displaced supercells: 1 s on 4 vCPUs (AMD EPYC).", "r²SCAN+rVV10 single point, 108 runs: from 5 s to 49 s (both of those: 28 atoms, 12 k-points) on 16 vCPUs (Intel Xeon), summing to 28 min.", "r²SCAN+rVV10 single point, 44 runs: from 10 s (21 atoms, 12 k-points) to 74 s (21 atoms, 18 k-points) on 4 vCPUs (Intel Xeon), summing to 29 min.", "r²SCAN DFPT permittivity and Born charges with their ground state (7 atoms, 5×5×5 k-mesh, further k-points of its own for the field's response): 41 s on 4 vCPUs (Intel Xeon).", "phono3py and FourPhonon, phonon Boltzmann transport with three-phonon scattering and randomly sampled four-phonon processes, after a fit of force constants to given forces (7 atoms, 1,694 three-phonon q-points): 5.8 min on 16 vCPUs (Intel Xeon).", "Together these used 11 vCPU-hours."]}}